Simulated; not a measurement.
{"step": "Al(EtCp)Cl* → Al(EtCp)* + Cl*", "abbreviations": {"EtCp": "ethylcyclopentadienyl, C7H9"}, "face": "CoAl(110)", "about": "Part of a network of reactions for the thermal atomic layer deposition of CoAl on itself. The slab was cut from the crystal at rev-vdW-DF2's lattice (a = 2.839 Å), and is 6.2 Å thick, with its lowest 50% of atoms held and Al and Co outermost. It's the face that NiAl and RhAl have lowest in rev-vdW-DF2, and its surface energy is 5% above that of CoAl's own lowest, (210), at the middle of the film's range of chemical potentials. In rev-vdW-DF2's tests of this slab with Cl, CO and an adatom, a finer k-mesh than the energies' moved an energy of adsorption by up to 0.02 eV (0.8%), a wider cell (where the site was the same) by 0.006 eV (0.3%), and more held layers by 0.04 eV (1.9%), where the percentages are of those energies' mean size. The clean slab has no moment in rev-vdW-DF2, but r²SCAN+rVV10 has a magnetic state that is 41 meV an atom lower, which isn't used.", "method": "Plane-wave PAW DFT in our DFT code. rev-vdW-DF2 made the structures and vibrations, from starts that learned potentials proposed, and r²SCAN+rVV10, optB88-vdW and RPBE are single points on those structures. optB88-vdW is close kin to rev-vdW-DF2, so their agreement shows little, and RPBE has no dispersion, so it binds large fragments too weakly. A star marks what is adsorbed. Each fragment is alone in its cell on a clean face, where a film that grows is crowded and rough. Energies are electronic, with no zero-point energy unless they say so. The slab is Al32Co32, with its lowest 32 atoms held, in a cell of 0.91 nm² by 25 Å, with a dipole correction. Its k-mesh is 2×2 shifted for structures and 3×3 shifted for energies, which are extrapolated from a Gaussian smearing of 0.2 eV. Each energy had a search for lower electronic states. rev-vdW-DF2's also tested for a magnet, and the other methods have spin only where it found one. Wavenumbers are with the slab held still, so by the reduced mass the stretch of a bond to one of its atoms is too low, by up to about half where that atom is much the lighter. Reactants and products are each at their lowest found, and apart, from runs that aren't among those timed here. Atoms count as bonded within 1.22 times the sum of their covalent radii plus 0.1 Å, and hollows of different stacking aren't told apart.", "search": "The learned potential PET-MAD began 18 scans and 40 guesses with the bonds half made, and refined the lowest, which it also tried at 24 other places. Another learned potential climbed from 32 copies of the lowest tops. DFT tried 3 of the lowest paths, and a lower one may exist. Moves between sites and conformers are taken to be faster than the step. One calculator jumped between all these structures, which is the likely cause of any warning on its trajectory's energy.", "known_errors": ["Against 15 barriers of small molecules on Ru, Rh, Ir and NiAl, derived from measurements (three are those of functionals that match molecular beams, one of them RPBE), the mean absolute error was 0.41 eV (46% of the mean size) in rev-vdW-DF2, 0.50 (55%) in r²SCAN+rVV10, 0.35 (39%) in optB88-vdW and 0.16 (18%) in RPBE. On average rev-vdW-DF2 put the 7 from the gas 0.56 eV (77%) too low, the 5 splittings on the surface 0.29 eV (31%) too low and the 3 recombinations 0.28 eV (22%) too high. In rev-vdW-DF2, 29 differences between them of over 0.2 eV (0.87 on average) were 58% off, and 86% had the right sign. So rev-vdW-DF2 missed our pass mark (0.2 eV and 25%, with differences under 50% off and 85% right in sign). RPBE met it. Trends between faces are barely tested. No measured case had a halogen, a precursor or a large ligand, or was on Mo or a silicide.", "In all 26 whole reactions that were checked against tabulated enthalpies (of metal halides, carbonyls and RuO₄), all four methods put the way from the gaseous precursor to the film too far uphill, by a mean 1.6 to 1.9 eV a molecule (47% to 57% of the mean size). Their spread doesn't show this error, and how it's shared among the steps is unknown.", "A random 162 steps were searched again on PET-MAD alone, about three times as hard and from another seed. In rev-vdW-DF2 its top was over 0.1 eV lower (about 14% of a typical barrier) in 24, and that much higher in 11. Only 10 of the lower ones were converged saddles that lead to the products, and those were at most 0.5 eV lower.", "As a test of the program alone, VASP made r²SCAN+rVV10 single points on the same structures for 1099 steps of smaller fragments without spin. Its barriers differed from our DFT code's by a mean 0.004 eV (0.6% of their mean size), and by at most 0.03."], "outcome": "The top is a saddle that was converged on DFT's forces, with a negative curvature along its mode. DFT relaxations from its two sides gave the structures before and after it. Those could stop at 0.05 eV/Å, so either may be a shelf and no true minimum.", "top_above_the_reactants_eV": {"rev-vdW-DF2": 0.87, "r²SCAN+rVV10": 0.94, "optB88-vdW": 0.92, "RPBE": 1.2, "range": "0.33 eV, 34% of their mean size (0.07 eV without RPBE)"}, "reaction_energy_eV": {"rev-vdW-DF2": 0.24, "r²SCAN+rVV10": 0.31, "optB88-vdW": 0.11, "RPBE": -0.27, "range": "0.58 eV, 249% of their mean size (0.20 eV without RPBE)", "signs": "differ, but only by RPBE's"}, "rates": {"about": "By transition-state theory, at kT/h over the highest in free energy of the top and the two sides, with no tunnelling, diffusion or count of equivalent paths. Where two fragments meet, a constant is per site, and is to be multiplied by both coverages. The adsorbate's atoms vibrate harmonically on a rigid slab, with imaginary modes and those under 50 cm⁻¹ raised to that, which understates the entropy of what is loosely bound.", "°C": [200, 300, 400], "forward": {"rev-vdW-DF2_zero_point_change_to_the_top_eV": -0.01, "rev-vdW-DF2_prefactor_over_the_top_at_300_°C_per_s": "1.6e+12", "log10_rate_constant_per_s": {"rev-vdW-DF2": [3.1, 4.7, 5.8], "r²SCAN+rVV10": [2.4, 4.1, 5.3], "optB88-vdW": [2.6, 4.3, 5.5], "RPBE": [-0.5, 1.8, 3.3], "range": [3.6, 2.9, 2.5], "range_without_RPBE": [0.7, 0.6, 0.5]}}, "backward": {"rev-vdW-DF2_zero_point_change_to_the_top_eV": -0.08, "rev-vdW-DF2_prefactor_over_the_top_at_300_°C_per_s": "1.9e+11", "log10_rate_constant_per_s": {"rev-vdW-DF2": [5.4, 6.4, 7.1], "r²SCAN+rVV10": [5.4, 6.4, 7.1], "optB88-vdW": [3.5, 4.9, 5.8], "RPBE": [-3.5, -0.9, 0.9], "range": [8.9, 7.3, 6.2], "range_without_RPBE": [1.9, 1.5, 1.3]}}}, "in_rev-vdW-DF2": {"apart": {"Al(EtCp)Cl*": "Al to 2 Al and 2 Co; C to 1 Al and 1 Co (×2); C to 1 Co (×2); C to 1 Al", "Al(EtCp)*": "Al to 2 Al and 2 Co", "Cl*": "Cl to 1 Al and 2 Co"}, "along_the_path": {"before": {"eV_against_the_top_on_the_structures_mesh": -0.37, "parting_Al1–Cl18_Å": 2.23, "bonded": "Al to 2 Al and 2 Co; C to 1 Co (×3); C to 1 Al; C to 1 Al and 1 Co; Cl to 1 Co"}, "top": {"eV_against_the_top_on_the_structures_mesh": 0.0, "parting_Al1–Cl18_Å": 2.81, "bonded": "Al to 2 Al and 2 Co; C to 1 Co (×3); C to 1 Al and 1 Co; Cl to 2 Co"}, "after": {"eV_against_the_top_on_the_structures_mesh": -0.06, "parting_Al1–Cl18_Å": 3.23, "bonded": "Al to 2 Al and 2 Co; C to 1 Co (×3); C to 1 Al and 1 Co; Cl to 1 Al and 2 Co"}}, "at_the_top": {"bonds_to_the_slab_Å": {"Al1–Co(s)": [2.27, 2.51], "Al1–Al(s)": [2.54, 2.99], "C9–Co(s)": [2.08], "C10–Co(s)": [2.1], "C14–Co(s)": [2.09], "C16–Co(s)": [2.08], "C16–Al(s)": [2.51], "Cl18–Co(s)": [2.34, 2.63]}, "own_bonds_Å": {"C2–C6": 1.53, "C6–C9": 1.52, "C9–C10": 1.45, "Al1–C12": 2.07, "C10–C12": 1.53, "C12–C14": 1.53, "C9–C16": 1.51, "C14–C16": 1.45, "Al1–Cl18": 2.81}, "bader_charge_e": -0.6, "bader_charges_e": {"Al1": 1.41, "C2": 0.03, "C6": 0.04, "C9": -0.19, "C10": -0.2, "C12": -0.64, "C14": -0.19, "C16": -0.25, "Cl18": -0.65}, "work_function_eV": {"clean": 5.0, "with_it": 3.9}, "d_band_centre_of_the_bonded_atoms_when_clean_eV": -0.72, "largest_move_of_a_slab_atom_Å": 0.25, "wavenumbers_cm-1": "105i 53 72 92 126 129 167 194 207 219 235 264 301 327 337 383 451 548 586 658 730 767 816 840 854 907 923 948 963 987 1012 1026 1030 1097 1139 1172 1216 1261 1284 1291 1331 1353 1413 1442 1448 2831 2880 2921 2940 3004 3008 3014 3025 3034", "structure_Å": "Al1 0.00 0.00 1.70; C2 4.92 -1.80 4.25; H3 4.40 -2.75 4.42; H4 5.83 -1.79 4.86; H5 4.26 -0.99 4.60; C6 5.27 -1.62 2.76; H7 5.97 -2.42 2.45; H8 5.80 -0.66 2.62; C9 4.02 -1.62 1.89; C10 3.11 -0.49 1.92; H11 3.46 0.43 2.39; C12 1.72 -0.98 2.32; H13 1.67 -0.93 3.43; C14 1.77 -2.47 1.94; H15 1.06 -3.14 2.42; C16 3.17 -2.86 1.84; H17 3.53 -3.78 2.32; Cl18 1.30 2.48 1.94; Al(s) -1.88 1.58 -0.01; Al(s) 1.45 -0.76 -0.25; Co(s) 0.63 1.61 -0.12; Co(s) -1.05 -0.75 -0.17; Co(s) 3.87 -0.79 -0.02; Co(s) 2.26 -3.03 -0.02; Al(s) 4.74 -3.12 -0.09; Co(s) 2.18 3.81 -0.15"}}, "doubts": ["Some of these results are doubtful; see the notes after them."], "notes_on_the_results": {"doubts": ["Al(EtCp)Cl* has a ring that lies on the slab, and holds its Al by only one carbon, so it's well on the way to splitting."]}, "run_times": ["a search for a fragment's poses with the learned potential PET-MAD (82 atoms): 756 s on 16 vCPUs (Intel Xeon).", "a search for a step's saddles with the learned potential PET-MAD (82 atoms): 1,577 s on 16 vCPUs (Intel Xeon).", "rev-vdW-DF2 search for a saddle and its ends in our DFT code, with the learned potential PET-MAD choosing the steps, 2 runs (82 atoms): 365 to 912 s each on 16 vCPUs (AMD EPYC, Intel Xeon).", "rev-vdW-DF2 relaxation of a slab in our DFT code (64 atoms): 17 s on 16 vCPUs (AMD EPYC).", "rev-vdW-DF2 single point on a slab in our DFT code, with a search for lower electronic states, 3 runs (64 to 82 atoms): 11 to 322 s each on 16 vCPUs (AMD EPYC).", "r²SCAN+rVV10 single point on a slab in our DFT code, with a search for lower electronic states, 2 runs (64 to 82 atoms): 66 to 293 s each on 16 vCPUs (AMD EPYC, Intel Xeon).", "optB88-vdW single point on a slab in our DFT code, with a search for lower electronic states, 2 runs (64 to 82 atoms): 23 to 31 s each on 16 vCPUs (AMD EPYC).", "RPBE single point on a slab in our DFT code, with a search for lower electronic states, 2 runs (64 to 82 atoms): 18 to 92 s each on 16 vCPUs (AMD EPYC, Intel Xeon).", "searches for saddles and their ends with a learned potential, and not DFT (82 atoms): 25 s on one shared H100.", "rev-vdW-DF2 force constants of an adsorbate by finite differences in our DFT code, 3 runs (82 atoms): 665 to 1,485 s each on 16 vCPUs (Intel Xeon)."]}